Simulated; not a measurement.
{"formula": "TaV3Mo8", "space_group": "Cmmm", "property": "optical response and colour of a metal", "method": {"name": "r²SCAN", "program": "dft", "known_error": "In our tests on 21 metals, its reflectance near 633 nm missed the measured one by 4 percentage points in the median, but by 19 to 28 in copper, TiN and AuAl₂, and in an earlier test by 38 in VN."}, "notes": ["The spectrum is that of independent particles, without local fields or spin–orbit coupling. The free electrons' damping isn't calculated, but taken as 0.1 eV. The transitions between bands are smeared by 0.1 eV, and their lifetimes, which would smooth peaks and dips, are left out.", "A reflectance is a flat surface's at normal incidence, and the colour is that of its mirror reflection in daylight. They and ε are means over polarisations. The film is free-standing and has that mean ε, and the sunlight is AM1.5G. The sphere is far smaller than the wavelength, and a value for a range is a mean over photon energy. The dip is the lowest clear local minimum from 390 to 750 nm, and its place is only rough.", "The lowest plasmon is taken as the first energy at which ε₁ rises through zero with an ε₂ under 2, or under 5 if that zero is sharp. The strongest peak of energy loss can lie far higher. Over 8 eV ε₁ often grazes zero, so the plasmon can be many eV wide, and another zero could have counted. Its energy hasn't been tested against measurement."], "values": {"unscreened_plasma_energy_of_free_electrons_eV": 6.33, "least_unscreened_plasma_energy_over_polarisations_eV": 5.28, "polarisation_of_plasmon_and_onset": "along a", "lowest_plasmon_eV": 11.04, "interband_onset_eV": null, "reflectance_percent": {"450 nm": 58, "550 nm": 59, "633 nm": 61, "650 nm": 62}, "permittivity_at_633_nm": {"ε1": -3.1, "ε2": 28}, "dip_in_reflectance": {"wavelength_nm": 390, "reflectance_percent": 56}, "interband_ε2": {"0.5 eV": 81, "0.75 eV": 51, "1 eV": 40, "1.25 eV": 39, "1.5 eV": 37, "2 eV": 28, "3 eV": 23, "5 eV": 17}, "plasmonic_quality_−ε1/ε2_at_633_nm": 0.11, "colour_CIELAB": {"L*": 81, "a*": 1, "b*": 2, "C*": 2}, "sunlight_absorbed_by_an_opaque_piece_percent": 33, "daylight_through_a_10_nm_film_percent": 15, "width_of_hyperbolic_range_eV": 0.0, "absorption_of_a_small_sphere_in_water_um2_per_um3": {"400 to 700 nm": 9.9, "700 to 1350 nm": 3.6}, "mean_interband_ε2_from_800_to_2500_nm": 46}, "structure": {"cell": {"a": 4.469, "b": 9.378, "c": 8.7}, "sites": [["Ta", "2a", 0, 0, 0], ["V", "2d", 0, 0, 0.5], ["V", "4j", 0, 0.3335, 0.5], ["Mo", "4i", 0, 0.3309, 0], ["Mo", "4l", 0, 0.5, 0.2571], ["Mo", "8n", 0, 0.1676, 0.2604]], "relaxed_in": "r²SCAN", "starting_structure": "a calculated one from the Alexandria database"}, "ground_state": {"method": "r²SCAN", "program": "dft", "energy_above_hull_meV_per_atom": 41, "magnetic_order": "none"}, "notes_on_the_results": {"notes": ["The free electrons' plasma energy is 6.33 eV (7.0 along a, 6.6 along b and 5.3 along c). The plasmon is given for light polarised along a, where the crystal conducts best. That polarisation's ε₁ first rises through zero at 2.06 eV, but with an ε₂ of 26 that is too damped to count as a plasmon. The lowest zero that is sharp, or has little loss, is the plasmon at 11.04 eV.", "For light polarised along a, the ε₂ of the transitions between bands is already over 1 at 0.3 eV, the lowest energy that is looked at, so no onset is given. A clear window, in which it stays under 1 just above the plasmon, is looked for only where the plasmon lies under 5 eV.", "At 633 nm, depending on the polarisation, it reflects 58% along a, 62% along b and 62% along c, a contrast of 4 points.", "The absorption of a small sphere of it in water has no strong, clear peak between 0.5 and 5 eV, but rises to 27 μm² per μm³ by 5 eV. The sphere's plasmon needs ε₁ near −3.5 and a small ε₂.", "From 2.06 eV to 2.79 eV, ε₁ is negative for one polarisation and positive for another, and that is the widest of several such stretches. But to count as hyperbolic it has to be larger in size than ε₂ in both, and no such range is 0.05 eV wide. Within that stretch it comes nearest at 2.52 eV, where ε is 1.7 + 26i along a, −0.82 + 27i along b and −2.0 + 28i along c."]}, "run_times": {"this_property": ["r²SCAN single point with independent-particle optics (12 atoms, 400 k-points, 200-point k-mesh for the optics, 201 bands, k·p interpolation between the k-points): 5.2 min on 4 vCPUs (Intel Xeon)."]}}